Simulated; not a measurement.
{"material": "amorphous Pr₂Zr₂O₇ on 4H-SiC", "family": "amorphous insulators on GaN and silicon carbide", "design": {"channel": "4H-SiC", "host": "Zr", "guest": "Pr", "share": 0.5, "nitrogen": 0}, "what": "one cell of amorphous Pr₂Zr₂O₇", "formula": "Pr18Zr18O63", "method": "Quenched from the melt with the learned potential PET-MAD, which also gave the vibrations, and relaxed with its cell in r²SCAN (our DFT code). The gap with vibrations is from one snapshot, so its difference from the gap at rest is noisy. A gap is at Γ. It passes over one filled level for every 20 anions, and up to as many empty ones that are spread over fewer than ten atoms. The optical permittivity is from r²SCAN in VASP.", "check_against_measurements": {"summary": "Barriers for holes were compared with 18 photoemission values from three groups, mostly of simple oxides on GaN. A change of insulator within one group's values was 0.63 eV off, against 1.03 eV for predicting no change, but among the metal oxides alone it was hardly better than predicting no change. Barriers for electrons failed the same check (1.6 eV off, no better than no change), and oxynitrides, the interface's own dipole and the other properties are unchecked.", "properties": {"barrier for holes": {"bar": "missed, with an error in a change of 0.63 eV, where 0.5 was allowed and predicting no change gives 1.03", "least_change_taken_as_resolved": "0.65 eV"}}, "failed": {"barrier for electrons": "an error in a change of 1.63 eV, against a bar of 0.50 and 1.60 for predicting no change"}}, "known_limit": "Against 12 measured cases on GaN and SiC, ten of this method's conduction edges were within about 0.8 eV, as often high as low. MgO's was about 3 eV too low, and that of an oxide of Al and Ti 1.5 eV too high. So a change in the barrier for electrons between insulators was no better than predicting none. Where our DFT code holds a lanthanide's 4f shell in the core, it uses pslibrary's PAW files with an added f projector. That projector was set by agreement with VASP, so a repeat in VASP isn't wholly independent.", "caveats": ["The learned potential treated Pr as La. DFT has Pr with its 4f shell in the core, so the edges leave out any 4f levels.", "By our own rule, a cell is partly crystallised if its cations' strongest Bragg peak is over half a perfect crystal's. Glassy ones have 0.15 to 0.4 of it, and some lie between.", "The hybrid's gaps of these glasses can miss those of real films by about 2 eV either way. Silica's is 9.9 eV against a measured 8.9 (Afanas'ev and Stesmans, 2000), and MgO's barriers on GaN are 2.3 eV for holes and 0.1 for electrons, against a measured 1.2 and 2.8 (Supardan and colleagues, 2019)."], "quench_ps": 13.8, "partly_crystallised": false, "density_g_cm3": 5.842, "optical_permittivity_zz": 4.264, "gap_ev": {"r2scan": 3.993, "hse06": 4.999, "dielectric_dependent_pbe0": 5.611, "dielectric_dependent_pbe0_with_vibrations": 5.32}, "cations": {"Pr": {"anions_around": 6.889, "median_bond_angstrom": 2.462}, "Zr": {"anions_around": 6.0, "median_bond_angstrom": 2.107}}, "largest_force_left_ev_angstrom": 0.046, "structure_from_learned_potential": {"lattice_angstrom": [[11.479, 0.0, 0.0], [0.0, 11.479, 0.0], [0.0, 0.0, 11.479]], "sites_fractional": [["O", 0.1748, 0.0067, 0.8548], ["Zr", 0.2976, 0.039, 0.7034], ["O", 0.1151, 0.3699, 0.0527], ["O", 0.5879, 0.5142, 0.4299], ["Zr", 0.2433, 0.7047, 0.18], ["Zr", 0.9361, 0.8066, 0.5667], ["O", 0.014, 0.1867, 0.4096], ["Zr", 0.4805, 0.4859, 0.2811], ["O", 0.4894, 0.6853, 0.8577], ["O", 0.3079, 0.2033, 0.04], ["Pr", 0.7082, 0.6188, 0.7964], ["O", 0.1478, 0.4068, 0.8145], ["O", 0.93, 0.5048, 0.9345], ["O", 0.0887, 0.667, 0.5725], ["O", 0.8492, 0.7035, 0.1807], ["Pr", 0.5323, 0.7175, 0.0654], ["Pr", 0.1857, 0.5031, 0.4442], ["Pr", 0.7074, 0.6732, 0.3561], ["O", 0.8427, 0.296, 0.2119], ["Pr", 0.3258, 0.9768, 0.0139], ["O", 0.5873, 0.1451, 0.0492], ["O", 0.5946, 0.1982, 0.4592], ["Zr", 0.2112, 0.7853, 0.51], ["Pr", 0.9049, 0.0286, 0.7653], ["O", 0.1101, 0.3903, 0.2947], ["O", 0.7245, 0.1819, 0.7463], ["O", 0.3573, 0.6807, 0.5055], ["O", 0.361, 0.402, 0.1761], ["O", 0.1618, 0.6757, 0.3395], ["Zr", 0.3112, 0.3783, 0.7397], ["Zr", 0.3274, 0.6208, 0.8653], ["O", 0.2806, 0.7984, 0.9141], ["Pr", 0.6054, 0.0369, 0.8652], ["O", 0.0353, 0.8898, 0.691], ["O", 0.0656, 0.639, 0.1292], ["O", 0.7611, 0.9712, 0.0311], ["O", 0.5784, 0.3394, 0.2289], ["O", 0.6146, 0.824, 0.2233], ["O", 0.4716, 0.3736, 0.6354], ["Zr", 0.4504, 0.8468, 0.3258], ["Zr", 0.2192, 0.2864, 0.1826], ["Pr", 0.1324, 0.2152, 0.912], ["Pr", 0.148, 0.0287, 0.3314], ["O", 0.7937, 0.3063, 0.4441], ["O", 0.4066, 0.651, 0.2637], ["O", 0.9294, 0.156, 0.941], ["Zr", 0.6933, 0.2445, 0.3138], ["O", 0.1063, 0.141, 0.1523], ["Pr", 0.476, 0.8102, 0.6742], ["Zr", 0.0832, 0.2319, 0.5622], ["O", 0.8618, 0.5119, 0.316], ["O", 0.2978, 0.2047, 0.7728], ["O", 0.0647, 0.8671, 0.437], ["O", 0.6193, 0.5723, 0.1903], ["O", 0.2638, 0.856, 0.6686], ["O", 0.417, 0.9893, 0.8261], ["O", 0.6414, 0.9095, 0.7148], ["Zr", 0.9994, 0.762, 0.2718], ["Pr", 0.6511, 0.0024, 0.5232], ["O", 0.3876, 0.4449, 0.8861], ["O", 0.3773, 0.4373, 0.4199], ["O", 0.9318, 0.9086, 0.1917], ["Pr", 0.3865, 0.2151, 0.4786], ["O", 0.2741, 0.5958, 0.035], ["O", 0.7313, 0.081, 0.2694], ["O", 0.0127, 0.4039, 0.5239], ["O", 0.8005, 0.4451, 0.7211], ["Pr", 0.0016, 0.5315, 0.7041], ["Zr", 0.459, 0.5393, 0.5565], ["O", 0.4889, 0.0115, 0.2816], ["O", 0.1291, 0.6442, 0.8437], ["O", 0.4436, 0.042, 0.5982], ["O", 0.0047, 0.1936, 0.7115], ["O", 0.2772, 0.1892, 0.3178], ["Zr", 0.8508, 0.8235, 0.0459], ["O", 0.9747, 0.8537, 0.924], ["Pr", 0.6791, 0.3305, 0.6044], ["O", 0.2296, 0.3367, 0.5764], ["Zr", 0.1257, 0.8296, 0.831], ["O", 0.8407, 0.9541, 0.5786], ["O", 0.6765, 0.4211, 0.9645], ["O", 0.369, 0.8309, 0.1545], ["O", 0.3007, 0.8969, 0.4017], ["O", 0.5806, 0.6298, 0.6406], ["Zr", 0.9416, 0.3643, 0.3552], ["Pr", 0.908, 0.1067, 0.1379], ["Zr", 0.0953, 0.5308, 0.9941], ["Pr", 0.8201, 0.3191, 0.8784], ["O", 0.3224, 0.5571, 0.6934], ["Pr", 0.4862, 0.3228, 0.0304], ["O", 0.5652, 0.8291, 0.4633], ["O", 0.1463, 0.8507, 0.1943], ["O", 0.7308, 0.7098, 0.9786], ["O", 0.8667, 0.6901, 0.6834], ["O", 0.8805, 0.7455, 0.4107], ["Pr", 0.8002, 0.5104, 0.1176], ["O", 0.529, 0.9191, 0.0185], ["Zr", 0.6128, 0.9993, 0.1559], ["O", 0.2065, 0.1013, 0.5531]]}, "structure_after_r2scan": {"lattice_angstrom": [[11.56, 0.063, 0.01], [0.063, 11.462, 0.102], [0.01, 0.102, 11.126]], "sites_fractional": [["O", 0.1746, 0.0042, 0.8595], ["Zr", 0.2943, 0.0286, 0.7057], ["O", 0.1128, 0.3641, 0.0475], ["O", 0.5914, 0.5155, 0.4327], ["Zr", 0.2448, 0.7168, 0.1599], ["Zr", 0.9364, 0.8081, 0.5675], ["O", 0.0158, 0.1811, 0.404], ["Zr", 0.4843, 0.4918, 0.2778], ["O", 0.4684, 0.6961, 0.8629], ["O", 0.3146, 0.2048, 0.03], ["Pr", 0.7159, 0.6078, 0.801], ["O", 0.1446, 0.4019, 0.8047], ["O", 0.9237, 0.5037, 0.9339], ["O", 0.0958, 0.6568, 0.5676], ["O", 0.8522, 0.6977, 0.1796], ["Pr", 0.5281, 0.734, 0.067], ["Pr", 0.183, 0.5006, 0.4355], ["Pr", 0.7128, 0.6774, 0.357], ["O", 0.8468, 0.2951, 0.1973], ["Pr", 0.316, 0.9867, 0.026], ["O", 0.5971, 0.1583, 0.0673], ["O", 0.5905, 0.2079, 0.4489], ["Zr", 0.2133, 0.7805, 0.5168], ["Pr", 0.8909, 0.0216, 0.7669], ["O", 0.1116, 0.3857, 0.288], ["O", 0.716, 0.1889, 0.7489], ["O", 0.3794, 0.7033, 0.4967], ["O", 0.3692, 0.3928, 0.1794], ["O", 0.174, 0.6815, 0.3329], ["Zr", 0.3083, 0.3718, 0.7323], ["Zr", 0.3194, 0.6142, 0.8618], ["O", 0.2559, 0.7935, 0.9644], ["Pr", 0.595, 0.0478, 0.8693], ["O", 0.036, 0.8884, 0.6955], ["O", 0.0679, 0.6462, 0.1258], ["O", 0.7542, 0.9783, 0.0282], ["O", 0.598, 0.3635, 0.2124], ["O", 0.628, 0.8281, 0.2244], ["O", 0.4707, 0.3711, 0.633], ["Zr", 0.4451, 0.8376, 0.3468], ["Zr", 0.2254, 0.2825, 0.1749], ["Pr", 0.1258, 0.2093, 0.9067], ["Pr", 0.1497, 0.0261, 0.3328], ["O", 0.7964, 0.2975, 0.4385], ["O", 0.4057, 0.6512, 0.2417], ["O", 0.9267, 0.1536, 0.9393], ["Zr", 0.6961, 0.2483, 0.3023], ["O", 0.1147, 0.1318, 0.1384], ["Pr", 0.4886, 0.8172, 0.6814], ["Zr", 0.0844, 0.2269, 0.5603], ["O", 0.8562, 0.505, 0.3158], ["O", 0.2955, 0.1979, 0.7658], ["O", 0.0688, 0.8643, 0.4409], ["O", 0.6176, 0.5879, 0.1898], ["O", 0.2671, 0.841, 0.6852], ["O", 0.4128, 0.9792, 0.8313], ["O", 0.6528, 0.9211, 0.7274], ["Zr", 0.0048, 0.7618, 0.2689], ["Pr", 0.6499, 0.0069, 0.5078], ["O", 0.3866, 0.4449, 0.8774], ["O", 0.377, 0.4538, 0.4194], ["O", 0.9242, 0.9059, 0.1947], ["Pr", 0.3874, 0.2058, 0.4791], ["O", 0.2672, 0.5774, 0.0329], ["O", 0.7383, 0.08, 0.2797], ["O", 0.0148, 0.3998, 0.5211], ["O", 0.8075, 0.4405, 0.7111], ["Pr", 0.0002, 0.5269, 0.6989], ["Zr", 0.4589, 0.5447, 0.5592], ["O", 0.5068, 0.0055, 0.3185], ["O", 0.1271, 0.6439, 0.8423], ["O", 0.4457, 0.0354, 0.5996], ["O", 0.0035, 0.1831, 0.7108], ["O", 0.2834, 0.1796, 0.3105], ["Zr", 0.837, 0.8246, 0.0495], ["O", 0.9611, 0.8598, 0.9249], ["Pr", 0.6746, 0.3363, 0.5969], ["O", 0.2329, 0.3296, 0.5647], ["Zr", 0.1179, 0.8301, 0.8478], ["O", 0.8385, 0.9523, 0.5711], ["O", 0.6705, 0.4315, 0.9485], ["O", 0.3709, 0.8495, 0.1762], ["O", 0.3008, 0.9045, 0.4145], ["O", 0.579, 0.6252, 0.6541], ["Zr", 0.9425, 0.361, 0.349], ["Pr", 0.9115, 0.1023, 0.1377], ["Zr", 0.09, 0.5284, 0.9958], ["Pr", 0.8169, 0.3163, 0.8763], ["O", 0.3146, 0.5539, 0.6797], ["Pr", 0.4907, 0.3284, 0.0272], ["O", 0.5825, 0.8217, 0.4713], ["O", 0.1444, 0.8623, 0.1893], ["O", 0.721, 0.7121, 0.9783], ["O", 0.8697, 0.6895, 0.6876], ["O", 0.892, 0.7333, 0.4125], ["Pr", 0.7857, 0.5098, 0.1157], ["O", 0.52, 0.9383, 0.0316], ["Zr", 0.6123, 0.0028, 0.1709], ["O", 0.2066, 0.0943, 0.5512]]}, "run_times": ["r²SCAN and HSE06 on the channel's crystal in our DFT code (8 atoms): 8 s on 16 vCPUs (Intel Xeon).", "melt, quench and vibrations of the glass with PET-MAD, 6 runs (99 atoms): 1,091 to 2,233 s each on 4 vCPUs (AMD EPYC, Intel Xeon).", "r²SCAN relaxation of the glass in our DFT code, 6 runs (99 atoms): 152 to 2,165 s each on 16 vCPUs (AMD EPYC, Intel Xeon).", "levels of the glass in our DFT code, once with HSE06 and twice with dielectric-dependent PBE0, 6 runs (99 atoms): 219 to 411 s each on 16 vCPUs (AMD EPYC, Intel Xeon).", "melt and quench of the insulator on the channel with PET-MAD, 10 runs (268 atoms): 625 to 1,461 s each on 16 vCPUs (AMD EPYC, Intel Xeon).", "r²SCAN relaxation of the stack in our DFT code, 10 runs (364 atoms): 320 to 1,356 s each on 16 vCPUs (AMD EPYC, Intel Xeon)."]}